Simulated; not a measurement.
{"formula": "SrPb2SnBr8", "space_group": "P2/m", "property": "band gap", "method": {"name": "HSE06, without phonons or spin–orbit coupling, but for the values that name the coupling", "program": "dft", "known_error": "In our tests on ten halides of Tl or Pb, HSE06 without spin–orbit coupling missed the measured gap by 0.3 eV on average, either way."}, "notes": ["HSE06's band edges were sought on its k-mesh, at points where the ground state's bands lie at or near their edges, and where its own levels pointed to a narrower gap. So a place that symmetry doesn't fix is usually taken from those bands, and is only rough.", "The change that spin–orbit coupling makes to the gap is from HSE06 made self-consistent with it.", "In our tests on five halides of Tl or Pb, HSE06's gap with the coupling was 0.4 to 1.0 eV narrower than the measured one.", "Coordinates of k are in the reciprocal axes of the conventional cell."], "structure": {"cell": {"a": 6.804, "b": 8.979, "c": 7.061, "beta": 90.19}, "sites": [["Sr", "1a", 0, 0, 0], ["Pb", "2l", 0.5, 0.2529, 0.5], ["Sn", "1b", 0, 0.5, 0], ["Br", "2m", 0.2473, 0, 0.643], ["Br", "2n", 0.2423, 0.5, 0.6509], ["Br", "4o", 0.2518, 0.2554, 0.1444]], "relaxed_in": "r²SCAN+rVV10", "starting_structure": "a calculated one from the Alexandria database"}, "values": {"band_gap_eV": 2.99, "gap_type": "indirect", "valence_top_at": "zone-boundary point k = (0, 0.5, 0)", "conduction_bottom_at": "near k = (0.18, 0, −0.04)", "least_direct_gap_eV": 3.32, "least_direct_gap_at": "near k = (0.08, 0, −0.04)", "band_gap_with_spin_orbit_eV": 2.5, "least_direct_gap_with_spin_orbit_eV": 2.81}, "ground_state": {"method": "r²SCAN+rVV10", "program": "dft", "energy_above_hull_meV_per_atom": 51, "band_gap_eV": 2.58, "band_gap_with_spin_orbit_eV": 2.09, "magnetic_order": "none"}, "run_times": {"this_property": ["HSE06 single point with band energies, 2 runs (12 atoms): 15 s (8 k-points, bands at 4 k-points) and 24 s (24 k-points, bands at 6 k-points) on 16 vCPUs (Intel Xeon).", "HSE06+SOC single point with band energies (12 atoms, 8 k-points, bands at 4 k-points): 1.8 min on 16 vCPUs (Intel Xeon).", "Together these used 39 vCPU-minutes."]}}